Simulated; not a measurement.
{"formula": "Ca2Mg3Ga", "space_group": "Cm", "property": "electric field gradients and quadrupole couplings", "method": {"name": "r²SCAN", "program": "dft", "known_error": "In our tests on 74 crystals, 83 quadrupole couplings of various elements lay typically 10% from the measured ones, and within 25% four times in five, though small ones can be far off."}, "notes": ["The gradients are for atoms at rest. Vzz is the tensor's principal value of largest size. A coupling is the size of eQVzz/h, for the isotope's tabulated quadrupole moment Q (Stone, IAEA, INDC(NDS)-0833, 2021). A site's number counts its element's sites in the structure's order."], "caution": "Some of these results are doubtful; see the notes after them.", "structure": {"cell": {"a": 11.252, "b": 4.773, "c": 7.751, "beta": 128.89}, "sites": [["Ca", "2a", 0, 0, 0], ["Ca", "2a", 0.1211, 0, 0.6242], ["Mg", "2a", 0.3733, 0, 0.1953], ["Mg", "2a", 0.4189, 0, 0.6288], ["Mg", "2a", 0.7268, 0, 0.3773], ["Ga", "2a", 0.7157, 0, 0.001]], "relaxed_in": "r²SCAN", "starting_structure": "a guess, made by putting other elements into another crystal's structure, and relaxing or resizing it with learned potentials"}, "values": {"sites": {"Ca1": {"Vzz_1e21_V_per_m2": -1.22, "asymmetry": 0.95, "isotope": "43Ca", "quadrupole_coupling_size_MHz": 1.2, "highest_NQR_line_MHz": 0.233}, "Ca2": {"Vzz_1e21_V_per_m2": 0.94, "asymmetry": 0.71, "isotope": "43Ca", "quadrupole_coupling_size_MHz": 0.924, "highest_NQR_line_MHz": 0.187}, "Mg1": {"Vzz_1e21_V_per_m2": 1.04, "asymmetry": 0.59, "isotope": "25Mg", "quadrupole_coupling_size_MHz": 5.01, "highest_NQR_line_MHz": 1.42}, "Mg2": {"Vzz_1e21_V_per_m2": 1.09, "asymmetry": 0.72, "isotope": "25Mg", "quadrupole_coupling_size_MHz": 5.23, "highest_NQR_line_MHz": 1.45}, "Mg3": {"Vzz_1e21_V_per_m2": -0.63, "asymmetry": 0.54, "isotope": "25Mg", "quadrupole_coupling_size_MHz": 3.03, "highest_NQR_line_MHz": 0.865}, "Ga": {"Vzz_1e21_V_per_m2": -3.28, "asymmetry": 0.77, "Vzz_axis": "along b", "isotope": "69Ga", "quadrupole_coupling_size_MHz": 13.6, "highest_NQR_line_MHz": 7.42}}}, "ground_state": {"method": "r²SCAN", "program": "dft", "energy_above_hull_meV_per_atom": 77, "magnetic_order": "none"}, "notes_on_the_results": {"notes": ["By Löwdin's projections, Ga's p orbital along the axis of Vzz holds 1.22 electrons, and the two across it 1.15 each on average. These counts move charge from anions to cations, so they compare only between sites with like neighbours, and to about 0.03 electron. In our tests an imbalance of under 0.2 electron followed the gradient poorly.", "At Ca1, Ca2, Mg1, Mg2 and Mg3, a coarser mesh of k-points may change the gradient by up to a quarter, or by 0.04 × 10²¹ V/m² where it is small.", "Where the asymmetry is near 1, Vzz's sign and axis say little."]}, "run_times": {"this_property": ["r²SCAN single point with electric field gradients, 2 runs (6 atoms): 11 s (1,176 k-points) and 20 s (2,376 k-points) on 16 vCPUs (AMD EPYC).", "r²SCAN single point (6 atoms, 576 k-points): 54 s on 4 vCPUs (Intel Xeon).", "Together these used 12 vCPU-minutes."]}}